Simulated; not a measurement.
{"formula": "KOs2O6", "space_group": "P-1", "property": "altermagnetism and spin splitting", "method": {"name": "r²SCAN", "program": "dft", "known_error": "Its classing of a given order agreed with a second analysis for all 137 antiferromagnets in our tests, so it is as sure as the calculated order and structure."}, "notes": ["These values belong to the calculated collinear order, which may well not be the real one, and another order would have others.", "The values leave out spin–orbit coupling.", "The remaining notes are on the crystal's structure and ground state.", "Without a U, r²SCAN can turn an insulating oxide or halide with moments into a metal.", "The magnetic orders were compared without spin–orbit coupling, which is strong on Os, and can change which is lowest.", "r²SCAN can give a metal moments that are too large, or that the real one lacks, and can choose the wrong order."], "structure": {"cell": {"a": 5.605, "b": 6.441, "c": 7.255, "alpha": 65.43, "beta": 70.27, "gamma": 75.56}, "sites": [["K", "2i", 0.1908, 0.2013, 0.3905], ["Os", "2i", 0.1846, 0.8586, 0.952], ["Os", "2i", 0.3669, 0.4127, 0.7368], ["O", "2i", 0.0141, 0.3898, 0.8741], ["O", "2i", 0.0996, 0.9796, 0.1749], ["O", "2i", 0.3034, 0.7181, 0.7377], ["O", "2i", 0.3006, 0.5424, 0.4629], ["O", "2i", 0.379, 0.1087, 0.7582], ["O", "2i", 0.4865, 0.6885, 0.0398]], "relaxed_in": "r²SCAN", "starting_structure": "a calculated one from the Materials Project"}, "values": {"is_altermagnet": false, "largest_spin_moment_within_a_sphere_μB": 0.4}, "ground_state": {"method": "r²SCAN", "program": "dft", "energy_above_hull_meV_per_atom": 0, "magnetic_order": "antiferromagnetic"}, "notes_on_the_results": {"notes": ["In the calculated order, spins are parallel out to 2.51 Å, and opposed in all of the Os2–Os2 pairs at 3.08 Å and in all of the Os1–Os2 pairs at 3.52 Å. An element's sites are numbered as they come in the structure. The real crystal's pattern can be another.", "It isn't an altermagnet, since a translation takes one spin's atoms to the other's, which makes the two spins' bands the same at every k-point. None of the orders that were searched is one.", "The remaining notes are on the crystal's structure and ground state.", "Spin–orbit coupling takes the ground state's largest spin moment from 0.39 to 0.19 μB."]}}